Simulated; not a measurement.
{"formula": "LiCe3Pu3S8", "space_group": "R-3m", "property": "magnetic ground state among collinear orders", "method": {"name": "r²SCAN", "program": "dft", "known_error": "On compounds of Ce, Yb and the actinides in our tests, it told rightly whether a magnet has a net moment or is an antiferromagnet in 29 of 41, and gave moments to 30 of 43 that have no magnetic order."}, "notes": ["The moments are spins alone, and a site's is that within a sphere whose radius is about 0.4 of its atom's shortest bond.", "A label such as S1 counts that element's sites, in the structure's order.", "r²SCAN leaves the 4f electron of trivalent Ce at the Fermi level, which can make an insulator a metal. A partly filled 4f shell has several states in r²SCAN, and a calculation can end in one that is up to 0.1 eV per atom above the lowest.", "A partly filled 5f shell has several states in r²SCAN, and a calculation can end in one that is up to 0.1 eV per atom above the lowest, with another gap and another ranking of the magnetic orders.", "The moments on plutonium are the spins alone, without the orbital moment, which opposes the spin and is usually as large or larger. The real moments on plutonium, and their order, may be quite different, or they may vanish. With five 5f electrons plutonium's real moment is about 1 μB at most, and with six it is zero, so a larger spin here doesn't mean a larger real moment.", "The fillings of the 5f orbitals in these states weren't compared, so some of the difference between them may not be a coupling of the spins.", "r²SCAN puts the filled 5f levels of plutonium too high and the empty ones too low, so the real gap may be much wider than r²SCAN's.", "The moment on Ce is the spin alone, without the orbital moment, which opposes the spin and is usually larger."], "caution": "Some of these results are doubtful; see the notes after them.", "values": {"magnetic_order": "antiferromagnetic", "kind_of_order_is_decided_in_this_method": true, "net_moment_μB_per_formula_unit": 0.0, "site_moments_μB": {"Ce": [0.99, -0.99], "Pu": [4.91, -4.91], "S1": [0.03, -0.03], "S2": [0.04, -0.04]}, "list_of_orders": [{"order": "the ground state's order (spins opposed in none of the Pu–Pu pairs at 4.01 Å, all at 7.00 Å, none of the Ce–Ce pairs at 4.01 Å and half of the Ce–Pu pairs at 4.03 Å)", "energy_meV_per_magnetic_atom": -32}, {"order": "spins opposed in none of the Pu–Pu pairs at 4.01 Å, none at 7.00 Å, 2/3 of the Ce–Ce pairs at 4.01 Å and 2/3 of the Ce–Pu pairs at 4.03 Å", "energy_meV_per_magnetic_atom": -25}, {"order": "Ce opposed to Pu (spins opposed in none of the Pu–Pu pairs at 4.01 Å, none at 7.00 Å, none of the Ce–Ce pairs at 4.01 Å and all of the Ce–Pu pairs at 4.03 Å)", "energy_meV_per_magnetic_atom": -6.6}, {"order": "parallel spins", "energy_meV_per_magnetic_atom": 0}]}, "structure": {"cell": {"a": 8.015, "c": 19.826}, "sites": [["Li", "3a", 0, 0, 0], ["Ce", "9d", 0.5, 0, 0.5], ["Pu", "9e", 0.5, 0, 0], ["S", "6c", 0, 0, 0.2532], ["S", "18h", 0.1634, 0.8366, 0.0802]], "relaxed_in": "r²SCAN", "starting_structure": "a calculated one from the Alexandria database"}, "ground_state": {"method": "r²SCAN", "program": "dft", "energy_above_hull_meV_per_atom": 59}, "notes_on_the_results": {"notes": ["By their coarse meshes of k-points, the list's energies can be several meV off.", "Pu spins are parallel out to 6.94 Å, and opposed in all of the Pu–Pu pairs at 7.00 Å and in none at 8.01 Å. Ce spins are parallel out to 6.94 Å, and opposed in all of the Ce–Ce pairs at 7.00 Å and in none at 8.01 Å. The spins form (001) layers 3.3 Å apart, two up and two down.", "This is the lowest state found from 14 collinear starts. The list's distances and energies, per Ce or Pu atom, are from rougher runs with fewer k-points, on the structure relaxed from parallel spins. With the full k-points, this state lies 31 meV per Ce or Pu atom below parallel spins. Relaxing the crystal in its magnetic order failed or led to another order, so its structure is not its own minimum. The list leaves out further states, from −3.6 up. In the list, the states at −25, −6.6 and 0 are metals.", "Its bands and formation energy have no values with spin–orbit coupling, since the further runs for that didn't find the crystal's gap again, even without the coupling.", "The sizes of their spin moments in μB with the coupling, and in brackets without it, are: Ce 0.94 (0.97), Pu 4.68 (4.91)."]}}